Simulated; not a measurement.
{"material": "Pm-3m NbO(100) on P6₃/mmc Ti₃SiC₂(10-12)", "family": "joints between two conductors", "design": {"substrate": "Ti3SiC2", "film": "NbO", "fit": 1}, "method": "One abrupt interface between two stoichiometric slabs in vacuum, at 0 K, with the film strained to the substrate. Indices are on the axes of each space group's standard setting. Each crystal was relaxed beforehand in r²SCAN+rVV10 in VASP. The learned potential PET-MAD ranked its faces and endings, and with D3 chose the arrangement, and but for magnetic metals and some other magnets set the film's thinning and inner displacements and each slab's far face, which DFT holds as they are. r²SCAN+rVV10 in our DFT code (PAW, 480 eV, dipole correction) relaxed up to 6 Å on each side of the interface, and the same atoms of each slab alone, for up to three pairs of endings. The values are those of the pair with the highest work of separation less the cost of its two cuts, which is the potential's less what the bare slabs gain in DFT.", "check_against_measurements": {"summary": "The works were compared with published values for 30 pairs. The 6 pairs of solid elements, whose values rest on estimated surface energies, were 0.27 J/m² off (root mean square), but the 24 of a metal on a carbide, nitride or boride, mostly measured as liquid drops and then raised by 28% (the median by which the solid metals' calculated surface energies exceed their liquids' measured surface tensions), were 1.3 J/m² too high on average, and their differences hardly beat predicting none (1.15 against 1.26 J/m²). The work functions of 41 faces, nearly all of elements, were 0.31 eV off, and 0.11 eV too low on average. Works between other compounds, and the distance, are unchecked. About a fifth of the library was added after this comparison: most of its magnets, ordered alloys and semimetals, every crystal of over 24 atoms, and those with Pr, Nd or a noble gas.", "properties": {"work of separation": {"bar": "missed, with an error in a change of 1.18 J/m², against a bar of 0.45 and 1.44 for predicting no change", "least_change_taken_as_resolved": "1.45 J/m²"}, "contact potential": {"bar": "missed, with an error in a change of 0.41 eV, against a bar of 0.30 and 0.82 for predicting no change", "least_change_taken_as_resolved": "0.45 eV"}}}, "warnings": ["Nothing tests how far the two crystals would react in time, or whether this interface could be grown. Other faces, endings or oxygen contents can give very different values."], "substrate": {"formula": "Ti3SiC2", "space_group": "P6_3/mmc", "lattice_lengths_A": [3.066, 3.066, 17.651], "face": "(10-12)", "cells_in_the_ending": 1, "outer_planes_before_relaxing": "SiC, Ti at 0.3 Å, C at 0.8 Å, Ti₃ at 1.3 Å (the cut goes through a plane of TiSi₂C₂, and leaves it partly filled, with SiC)", "on_the_relaxed_bare_face": "each element's outermost atom lies at a depth of 0.0 Å for Si, 0.0 Å for C and 0.2 Å for Ti", "bare_work_function_eV": 4.61}, "film": {"formula": "NbO", "space_group": "Pm-3m", "lattice_lengths_A": [4.208, 4.208, 4.208], "face": "(100)", "cells_in_the_ending": 1, "outer_planes_before_relaxing": "Nb₂O, NbO₂ at 2.1 Å", "on_the_relaxed_bare_face": "each element's outermost atom lies at a depth of 0.0 Å for O and 0.3 Å for Nb", "note": "The lattice lengths are the unstrained crystal's, and the bare levels the strained film's.", "bare_work_function_eV": 3.41}, "fit": "6 cells of NbO(100) on 2 of Ti₃SiC₂(10-12), with [011] along [1-210], in 113.0 Å² and 228 atoms; the film is strained by +3.2% and +3.0% in the plane and −1.2% along its normal", "values": {"work_of_separation_J_per_m2": 3.65, "shortest_distance_across_A": 2.04, "contact_potential_eV": -1.2}, "standard_errors": {}, "definitions": {"work_of_separation_J_per_m2": "The energy to part the interface into two relaxed slabs, with the film still strained.", "shortest_distance_across_A": "The shortest distance between an atom of the substrate and one of the film.", "contact_potential_eV": "The film's work function less the substrate's, on the bare faces that join."}, "search": ["the learned potential PET-MAD, with D3's dispersion, relaxed 32 placings of 4 pairs of endings, and has a work of separation of 4.00 J/m² for this one", "Ti₃SiC₂ ends, before relaxing and in one cell of its face, in SiC, Ti at 0.3 Å, C at 0.8 Å, Ti₃ at 1.3 Å (the cut goes through a plane of TiSi₂C₂, and leaves it partly filled, with SiC)", "NbO ends, before relaxing and in one cell of its face, in Nb₂O, NbO₂ at 2.1 Å"], "other_endings": ["in the same DFT with Ti₃SiC₂ ending in Ti, TiSiC at 1.2 Å, C at 1.9 Å, Ti₃ at 2.4 Å (the cut goes through a plane of Ti₃, and leaves it partly filled, with Ti), which ranks 0.92 J/m² behind: contact potential −0.10 eV and work of separation 2.53 J/m², with a bare work function of 3.51 eV for Ti₃SiC₂ and O–Ti nearest across (its joined cell's furthest atom, of Nb, moved 1.25 Å; less sure, for a rearranged joined cell, a rearranged bare slab and the start of a reaction or of mixing)"], "bonding": "shortest distance across 2.04 Å (Nb–C, the film's atom first); contacts within 1.17 times their covalent radii and 0.7 Å of both atoms' shortest: Nb–C 7.1 per nm² at 2.04–2.37 Å, O–Ti 1.8 per nm² at 2.07–2.28 Å, Nb–Si 3.5 per nm² at 2.48–2.79 Å, Nb–Ti 5.3 per nm² at 2.79–3.20 Å", "structure": {"cell_A": [[6.132, 0.0, 0.0], [0.0, 18.432, 0.0], [0.0, 0.0, 38.4]], "symbols": "C Si Ti C Ti Ti Ti Ti C Ti C Si Si C Ti C Ti Ti Ti Ti C Ti C Si Si C Ti C Ti Ti Ti Ti C Ti C Si Si C Ti C Ti Ti Ti Ti C Ti C Si Si C Ti C Ti Ti Ti Ti C Ti Si C C Si Ti C Ti Ti Ti Ti C Ti C Si Si C Ti C Ti Ti Ti Ti C Ti C Si Si C Ti C Ti Ti Ti Ti C Ti C Si Si C Ti C Ti Ti Ti Ti C Ti C Si Si C Ti C Ti Ti Ti Ti C Ti Si C Nb O O Nb Nb O Nb O O Nb Nb O Nb O O Nb Nb O Nb O O Nb Nb O Nb O O Nb Nb O Nb O O Nb Nb O Nb O O Nb Nb O Nb O O Nb Nb O Nb O O Nb Nb O Nb O O Nb Nb O Nb O O Nb Nb O Nb O O Nb Nb O Nb O O Nb Nb O Nb O O Nb Nb O Nb O O Nb Nb O Nb O O Nb Nb O Nb O O Nb Nb O Nb O O Nb Nb O", "substrate_atoms": 120, "positions_from_the_learned_potential_A": [[1.53, 4.42, 7.06], [1.54, 10.59, 7.37], [0.0, 12.73, 7.3], [1.53, 14.02, 7.62], [0.0, 3.59, 7.92], [0.0, 15.43, 8.28], [1.53, 6.0, 8.24], [6.13, 8.72, 8.39], [1.53, 16.9, 8.6], [6.13, 18.17, 9.17], [0.0, 5.16, 9.4], [6.13, 11.17, 9.46], [1.53, 1.94, 9.49], [1.53, 7.86, 9.44], [1.53, 13.35, 9.72], [6.13, 14.69, 10.23], [1.53, 4.37, 10.6], [1.53, 16.16, 10.73], [6.13, 6.92, 10.68], [1.53, 9.46, 10.86], [3.07, 17.64, 11.18], [1.53, 0.5, 11.73], [1.53, 5.95, 11.93], [1.53, 11.91, 11.96], [6.13, 2.69, 11.99], [6.13, 8.66, 12.03], [3.07, 14.11, 12.23], [1.53, 15.42, 12.77], [0.0, 5.14, 13.08], [0.0, 16.9, 13.24], [1.53, 7.69, 13.24], [3.07, 10.23, 13.4], [1.53, 18.38, 13.72], [0.0, 1.23, 14.3], [3.07, 6.73, 14.44], [6.13, 12.68, 14.43], [1.54, 3.46, 14.57], [1.53, 9.43, 14.53], [1.53, 14.88, 14.76], [0.0, 16.14, 15.39], [1.53, 5.95, 15.61], [1.53, 17.59, 15.87], [6.13, 8.49, 15.76], [1.53, 11.02, 15.84], [3.07, 0.61, 16.31], [1.53, 1.93, 16.81], [1.53, 7.59, 16.96], [1.62, 13.44, 16.9], [6.13, 4.2, 16.91], [6.13, 10.25, 17.05], [3.07, 15.54, 17.44], [1.53, 16.74, 18.13], [6.13, 6.76, 18.05], [0.0, 18.29, 18.44], [1.49, 9.39, 18.18], [3.07, 11.88, 18.32], [1.54, 1.33, 18.78], [0.0, 2.74, 19.13], [1.55, 4.85, 18.82], [1.54, 11.2, 19.4], [4.6, 4.42, 7.06], [4.6, 10.59, 7.37], [3.07, 12.73, 7.3], [4.6, 14.02, 7.62], [3.07, 3.59, 7.92], [3.07, 15.43, 8.28], [4.6, 6.0, 8.24], [3.07, 8.72, 8.39], [4.6, 16.9, 8.6], [3.07, 18.17, 9.17], [3.07, 5.16, 9.4], [3.06, 11.17, 9.46], [4.6, 1.94, 9.49], [4.6, 7.86, 9.44], [4.6, 13.35, 9.72], [3.07, 14.69, 10.23], [4.6, 4.37, 10.6], [4.6, 16.16, 10.73], [3.07, 6.92, 10.68], [4.6, 9.46, 10.86], [0.0, 17.64, 11.18], [4.6, 0.5, 11.73], [4.6, 5.95, 11.93], [4.6, 11.91, 11.96], [3.06, 2.69, 11.99], [3.07, 8.66, 12.03], [0.0, 14.11, 12.23], [4.6, 15.42, 12.77], [3.07, 5.14, 13.08], [3.07, 16.9, 13.24], [4.6, 7.69, 13.24], [6.13, 10.23, 13.4], [4.6, 18.38, 13.72], [3.07, 1.23, 14.29], [6.13, 6.73, 14.44], [3.07, 12.7, 14.5], [4.59, 3.46, 14.57], [4.6, 9.43, 14.53], [4.6, 14.88, 14.76], [3.07, 16.15, 15.38], [4.6, 5.95, 15.61], [4.6, 17.59, 15.88], [3.06, 8.49, 15.76], [4.6, 11.02, 15.84], [0.0, 0.6, 16.31], [4.6, 1.93, 16.8], [4.6, 7.59, 16.96], [4.52, 13.44, 16.89], [3.06, 4.18, 16.87], [3.06, 10.21, 17.07], [0.0, 15.5, 17.42], [4.61, 16.74, 18.13], [3.07, 6.69, 18.0], [3.07, 18.29, 18.41], [4.63, 9.39, 18.18], [6.13, 11.96, 18.29], [4.6, 1.33, 18.78], [3.07, 2.73, 19.1], [4.58, 4.85, 18.83], [4.59, 11.2, 19.4], [3.08, 11.54, 31.21], [1.54, 13.07, 31.34], [1.54, 9.99, 31.34], [1.53, 9.99, 29.34], [1.55, 13.05, 29.33], [0.0, 11.53, 29.2], [3.07, 11.53, 27.11], [1.54, 13.06, 27.17], [1.54, 9.99, 27.17], [1.45, 9.92, 25.12], [1.45, 13.17, 25.04], [0.0, 11.55, 25.07], [3.07, 11.6, 22.86], [1.59, 13.14, 22.94], [1.59, 9.97, 23.1], [1.51, 10.02, 21.07], [1.56, 12.85, 20.79], [0.0, 11.51, 21.47], [3.08, 17.68, 31.21], [1.54, 0.78, 31.34], [1.54, 16.13, 31.34], [1.53, 16.14, 29.34], [1.55, 0.77, 29.33], [0.0, 17.67, 29.2], [3.07, 17.67, 27.11], [1.54, 0.78, 27.17], [1.54, 16.13, 27.17], [1.45, 16.06, 25.02], [1.47, 0.83, 25.08], [0.0, 17.65, 25.05], [3.07, 17.57, 22.69], [1.52, 0.74, 23.0], [1.53, 16.13, 22.8], [1.7, 16.3, 20.42], [1.58, 0.84, 20.87], [0.0, 17.77, 20.59], [0.01, 14.61, 31.21], [4.61, 16.14, 31.34], [4.6, 13.06, 31.34], [4.6, 13.06, 29.34], [4.61, 16.13, 29.33], [3.07, 14.6, 29.2], [0.01, 14.6, 27.11], [4.6, 16.14, 27.17], [4.6, 13.06, 27.17], [4.7, 13.17, 25.04], [4.69, 16.06, 25.01], [3.07, 14.62, 25.04], [0.0, 14.66, 22.96], [4.61, 16.13, 22.8], [4.55, 13.14, 22.94], [4.58, 12.85, 20.79], [4.45, 16.31, 20.42], [3.07, 14.58, 20.5], [3.08, 5.39, 31.21], [1.54, 6.92, 31.34], [1.54, 3.85, 31.34], [1.53, 3.85, 29.34], [1.55, 6.91, 29.33], [0.0, 5.38, 29.2], [3.07, 5.38, 27.11], [1.54, 6.92, 27.17], [1.54, 3.85, 27.17], [1.45, 3.76, 25.15], [1.47, 7.0, 25.1], [0.0, 5.39, 25.11], [3.07, 5.52, 22.96], [1.59, 7.01, 22.96], [1.57, 3.86, 23.17], [1.51, 3.99, 21.18], [1.55, 6.83, 20.75], [0.0, 5.47, 21.35], [0.01, 2.32, 31.21], [4.61, 3.85, 31.34], [4.6, 0.77, 31.34], [4.6, 0.78, 29.34], [4.61, 3.84, 29.33], [3.07, 2.31, 29.2], [0.01, 2.31, 27.11], [4.6, 3.85, 27.17], [4.6, 0.77, 27.17], [4.68, 0.84, 25.08], [4.69, 3.75, 25.15], [3.07, 2.29, 25.11], [0.0, 2.27, 23.1], [4.56, 3.86, 23.17], [4.61, 0.74, 22.99], [4.55, 0.84, 20.87], [4.63, 3.99, 21.18], [3.07, 2.44, 21.13], [0.01, 8.46, 31.21], [4.61, 9.99, 31.34], [4.6, 6.92, 31.34], [4.6, 6.92, 29.34], [4.61, 9.98, 29.33], [3.07, 8.45, 29.2], [0.01, 8.46, 27.11], [4.6, 9.99, 27.17], [4.6, 6.92, 27.17], [4.67, 7.0, 25.09], [4.69, 9.92, 25.12], [3.07, 8.46, 25.13], [0.0, 8.42, 23.1], [4.54, 9.97, 23.1], [4.55, 7.01, 22.96], [4.6, 6.83, 20.75], [4.65, 10.02, 21.07], [3.08, 8.53, 20.73]], "relaxed_positions_A": [[1.53, 4.42, 7.06], [1.54, 10.59, 7.37], [0.0, 12.73, 7.3], [1.53, 14.02, 7.62], [0.0, 3.59, 7.92], [0.0, 15.43, 8.28], [1.53, 6.0, 8.24], [6.13, 8.72, 8.39], [1.53, 16.9, 8.6], [6.13, 18.17, 9.17], [0.0, 5.16, 9.4], [6.13, 11.17, 9.46], [1.53, 1.94, 9.49], [1.53, 7.86, 9.44], [1.53, 13.35, 9.72], [6.13, 14.69, 10.23], [1.53, 4.37, 10.6], [1.53, 16.16, 10.73], [6.13, 6.92, 10.68], [1.53, 9.46, 10.86], [3.07, 17.64, 11.18], [1.53, 0.5, 11.73], [1.53, 5.95, 11.93], [1.53, 11.91, 11.96], [6.13, 2.69, 11.99], [6.13, 8.66, 12.03], [3.07, 14.11, 12.23], [1.53, 15.42, 12.77], [0.0, 5.14, 13.08], [0.0, 16.9, 13.24], [1.53, 7.69, 13.24], [3.07, 10.23, 13.4], [1.53, 18.38, 13.72], [0.0, 1.23, 14.3], [3.07, 6.73, 14.45], [6.13, 12.68, 14.41], [1.54, 3.44, 14.53], [1.53, 9.44, 14.53], [1.53, 14.87, 14.78], [0.0, 16.13, 15.41], [1.53, 5.96, 15.62], [1.53, 17.6, 15.85], [6.13, 8.5, 15.75], [1.54, 11.05, 15.84], [3.07, 0.6, 16.33], [1.54, 1.94, 16.82], [1.53, 7.6, 16.96], [1.61, 13.47, 16.98], [6.13, 4.21, 16.94], [6.13, 10.29, 17.04], [3.07, 15.56, 17.44], [1.53, 16.75, 18.17], [6.13, 6.83, 18.13], [0.0, 18.31, 18.44], [1.5, 9.4, 18.16], [3.07, 11.86, 18.36], [1.54, 1.33, 18.82], [0.0, 2.75, 19.18], [1.56, 4.92, 18.91], [1.53, 11.18, 19.45], [4.6, 4.42, 7.06], [4.6, 10.59, 7.37], [3.07, 12.73, 7.3], [4.6, 14.02, 7.62], [3.07, 3.59, 7.92], [3.07, 15.43, 8.28], [4.6, 6.0, 8.24], [3.07, 8.72, 8.39], [4.6, 16.9, 8.6], [3.07, 18.17, 9.17], [3.07, 5.16, 9.4], [3.06, 11.17, 9.46], [4.6, 1.94, 9.49], [4.6, 7.86, 9.44], [4.6, 13.35, 9.72], [3.07, 14.69, 10.23], [4.6, 4.37, 10.6], [4.6, 16.16, 10.73], [3.07, 6.92, 10.68], [4.6, 9.46, 10.86], [0.0, 17.64, 11.18], [4.6, 0.5, 11.73], [4.6, 5.95, 11.93], [4.6, 11.91, 11.96], [3.06, 2.69, 11.99], [3.07, 8.66, 12.03], [0.0, 14.11, 12.23], [4.6, 15.42, 12.77], [3.07, 5.14, 13.08], [3.07, 16.9, 13.24], [4.6, 7.69, 13.24], [6.13, 10.23, 13.4], [4.6, 18.38, 13.72], [3.07, 1.23, 14.3], [6.13, 6.73, 14.44], [3.07, 12.69, 14.44], [4.59, 3.44, 14.53], [4.6, 9.44, 14.53], [4.6, 14.87, 14.78], [3.07, 16.15, 15.39], [4.6, 5.96, 15.62], [4.61, 17.6, 15.85], [3.06, 8.5, 15.75], [4.59, 11.05, 15.84], [0.0, 0.6, 16.33], [4.6, 1.94, 16.82], [4.6, 7.6, 16.96], [4.52, 13.47, 16.98], [3.07, 4.2, 16.93], [3.06, 10.26, 17.06], [0.0, 15.5, 17.5], [4.6, 16.75, 18.17], [3.06, 6.77, 18.05], [3.07, 18.31, 18.41], [4.62, 9.4, 18.16], [6.13, 11.95, 18.33], [4.6, 1.33, 18.81], [3.07, 2.74, 19.15], [4.57, 4.92, 18.92], [4.6, 11.18, 19.45], [3.08, 11.57, 31.24], [1.55, 13.1, 31.37], [1.54, 10.02, 31.37], [1.54, 10.03, 29.37], [1.55, 13.09, 29.37], [0.01, 11.56, 29.23], [3.08, 11.56, 27.14], [1.54, 13.1, 27.2], [1.54, 10.02, 27.2], [1.54, 10.04, 25.16], [1.51, 13.15, 25.08], [0.01, 11.59, 25.1], [3.08, 11.61, 23.02], [1.58, 13.16, 22.98], [1.56, 9.99, 23.17], [1.57, 10.0, 21.12], [1.48, 12.91, 20.83], [0.01, 11.49, 21.56], [3.08, 17.71, 31.24], [1.55, 0.81, 31.37], [1.54, 16.17, 31.37], [1.54, 16.17, 29.37], [1.55, 0.8, 29.37], [0.01, 17.7, 29.23], [3.08, 17.71, 27.14], [1.54, 0.81, 27.2], [1.54, 16.17, 27.2], [1.52, 16.16, 25.05], [1.58, 0.77, 25.12], [0.01, 17.69, 25.07], [3.07, 17.61, 22.87], [1.53, 0.76, 23.04], [1.53, 16.16, 22.86], [1.67, 16.28, 20.49], [1.56, 0.88, 20.92], [0.01, 17.77, 20.65], [0.02, 14.64, 31.24], [4.61, 16.17, 31.37], [4.61, 13.1, 31.37], [4.6, 13.1, 29.37], [4.62, 16.16, 29.37], [3.08, 14.63, 29.23], [0.01, 14.63, 27.14], [4.61, 16.17, 27.2], [4.61, 13.1, 27.2], [4.64, 13.15, 25.08], [4.62, 16.16, 25.05], [3.07, 14.66, 25.07], [0.01, 14.69, 22.95], [4.62, 16.16, 22.86], [4.57, 13.16, 22.98], [4.66, 12.91, 20.83], [4.47, 16.28, 20.49], [3.07, 14.66, 20.62], [3.08, 5.43, 31.24], [1.55, 6.96, 31.37], [1.54, 3.88, 31.37], [1.54, 3.88, 29.37], [1.55, 6.94, 29.37], [0.01, 5.42, 29.23], [3.08, 5.42, 27.14], [1.54, 6.95, 27.2], [1.54, 3.88, 27.2], [1.52, 3.87, 25.19], [1.55, 6.97, 25.14], [0.01, 5.42, 25.13], [3.08, 5.5, 23.13], [1.58, 6.99, 23.06], [1.58, 3.85, 23.22], [1.47, 3.99, 21.22], [1.53, 6.93, 20.84], [0.01, 5.51, 21.46], [0.02, 2.35, 31.24], [4.61, 3.88, 31.37], [4.61, 0.81, 31.37], [4.6, 0.81, 29.37], [4.62, 3.87, 29.37], [3.08, 2.34, 29.23], [0.01, 2.35, 27.14], [4.61, 3.88, 27.2], [4.61, 0.81, 27.2], [4.57, 0.77, 25.12], [4.63, 3.87, 25.19], [3.07, 2.32, 25.13], [0.01, 2.27, 23.07], [4.57, 3.85, 23.22], [4.62, 0.76, 23.04], [4.59, 0.88, 20.92], [4.68, 3.99, 21.22], [3.07, 2.42, 21.2], [0.02, 8.5, 31.24], [4.61, 10.03, 31.37], [4.61, 6.95, 31.37], [4.6, 6.96, 29.37], [4.62, 10.02, 29.37], [3.08, 8.49, 29.23], [0.01, 8.49, 27.14], [4.61, 10.03, 27.2], [4.61, 6.95, 27.2], [4.6, 6.97, 25.14], [4.61, 10.04, 25.16], [3.08, 8.5, 25.16], [0.01, 8.43, 23.11], [4.59, 9.99, 23.17], [4.58, 6.99, 23.06], [4.62, 6.93, 20.84], [4.61, 10.0, 21.12], [3.08, 8.49, 21.15]], "largest_force_eV_per_A": 0.045}, "run_times": ["structure search with the learned potential PET-MAD and D3 (228 atoms): 765 s on 16 vCPUs (AMD EPYC).", "r²SCAN+rVV10 relaxation of a slab in our DFT code, 6 runs (108 to 228 atoms): 341 to 3,822 s each on 16 vCPUs (AMD EPYC).", "r²SCAN+rVV10 single point of a slab in our DFT code, 2 runs (228 atoms): 226 to 918 s each on 60 vCPUs (AMD EPYC).", "r²SCAN+rVV10 single point of a slab in our DFT code, 3 runs (108 to 120 atoms): 89 to 136 s each on 16 vCPUs (AMD EPYC)."]}